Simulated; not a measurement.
{"formula": "Ni(N2H4)3(NO3)2", "space_group": "P-3c1", "property": "electronic permittivity and Born charges", "method": {"name": "HSE06 perturbation theory, with the ions held, on the structure from r²SCAN+rVV10, in its magnetic order", "program": "dft", "known_error": "In our tests of HSE06 on 15 magnetic insulators, beside four in which it gave no value or didn't finish, the electronic permittivity was typically 6% from the measured one, and no crystal's mean error was much over 10%, except in two compounds of Eu, whose values were 20 and 51% too high, but no tested crystal was molecular or hydrogen-bonded or was made of layers or chains."}, "notes": ["The indices and the reflectance, at normal incidence, hold well below the gap and above the vibrations, and the polarisability is by Clausius and Mossotti's relation. A single permittivity is a mean over directions, and the single index and the reflectance follow from the mean electronic permittivity. The principal indices are listed lowest first, and the birefringence is their spread.", "Tensors have x along a and y in the plane of a and b, and a Born tensor is that of the atom at its site's listed position, with a row for each direction of the field. An element's sites are numbered in the structure's order.", "The structure's stability wasn't tested in HSE06.", "The remaining notes are on the crystal's structure and ground state.", "Without a U, the gap in r²SCAN+rVV10 of a compound with moments on an open d shell can be several times too narrow.", "r²SCAN+rVV10 can choose the wrong magnetic order, or give one to a crystal that really has none."], "structure": {"cell": {"a": 8.02, "c": 7.428}, "sites": [["Ni", "2b", 0, 0, 0], ["O", "12g", 0.1581, 0.5411, 0.1243], ["N", "4d", "1/3", "2/3", 0.1239], ["N", "12g", 0.0461, 0.2367, 0.8378], ["H", "12g", 0.006, 0.3254, 0.8999], ["H", "12g", 0.1346, 0.3238, 0.3111]], "relaxed_in": "r²SCAN+rVV10", "starting_structure": "a measured one from the Crystallography Open Database"}, "values": {"electronic_permittivity": 2.66, "refractive_index": 1.63, "principal_refractive_indices": [1.562, 1.666, 1.666], "birefringence": 0.104, "reflectance_below_the_gap": 0.058, "electronic_polarisability_Å3_per_formula_unit": 17.6, "electronic_permittivity_tensor": [[2.78, 0, 0], [0, 2.78, 0], [0, 0, 2.44]], "born_charges_e": [{"site": "Ni", "mean": 1.6, "tensor": [[1.49, -0.03, 0], [0.03, 1.49, 0], [0, 0, 1.81]]}, {"site": "O", "mean": -1.15, "tensor": [[-1.49, -0.58, -0.05], [-0.61, -1.52, 0.04], [0, 0, -0.43]]}, {"site": "N1", "mean": 2.04, "tensor": [[2.99, -0.07, 0], [0.07, 2.99, 0], [0, 0, 0.13]]}, {"site": "N2", "mean": -0.49, "tensor": [[-0.43, 0.13, 0.03], [0.08, -0.63, 0.11], [0.16, 0.09, -0.4]]}, {"site": "H1", "mean": 0.37, "tensor": [[0.54, -0.06, -0.05], [-0.06, 0.33, 0.07], [-0.06, -0.01, 0.23]]}, {"site": "H2", "mean": 0.32, "tensor": [[0.29, 0.05, -0.03], [-0.03, 0.42, -0.11], [0.04, -0.08, 0.25]]}]}, "ground_state": {"method": "r²SCAN+rVV10", "program": "dft", "energy_above_hull_meV_per_atom": 377, "magnetic_order": "antiferromagnetic"}, "run_times": {"this_property": ["HSE06 single point (54 atoms, 18 k-points, spin-polarised): 86 s on 16 vCPUs (Intel Xeon).", "HSE06 DFPT permittivity and Born charges with their ground state (54 atoms, 18 k-points, further k-points of its own for the field's response, spin-polarised): 6.7 min on 32 vCPUs (Intel Xeon).", "Together these used 4.0 vCPU-hours."]}}